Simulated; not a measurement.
{"formula": "PbO", "space_group": "P4/nmm", "property": "electric field gradients and quadrupole couplings", "method": {"name": "r²SCAN+rVV10", "program": "dft", "known_error": "In our tests on 74 crystals, 83 quadrupole couplings of various elements lay typically 10% from the measured ones, and within 25% four times in five, though small ones can be far off."}, "notes": ["The gradients are for atoms at rest. Vzz is the tensor's principal value of largest size. A coupling is the size of eQVzz/h, for the isotope's tabulated quadrupole moment Q (Stone, IAEA, INDC(NDS)-0833, 2021).", "Spin–orbit coupling is left out, which can move the gradients at and beside Pb. In our tests it moved some heavy elements' by next to nothing, and Bi's in Bi₂Se₃ by over half.", "We haven't compared a gradient at Pb with measurement, so the known error doesn't cover it.", "The remaining notes are on the crystal's structure and ground state.", "The gap in r²SCAN+rVV10 is typically 20 to 30% too narrow, by our tests."], "structure": {"origin_choice": 2, "cell": {"a": 3.978, "c": 5.012}, "sites": [["Pb", "2c", 0.25, 0.25, 0.2363], ["O", "2a", 0.75, 0.25, 0]], "relaxed_in": "r²SCAN+rVV10", "starting_structure": "a measured one from the Crystallography Open Database"}, "values": {"sites": {"Pb": {"Vzz_1e21_V_per_m2": -25.2, "asymmetry": 0.0}, "O": {"Vzz_1e21_V_per_m2": -0.18, "asymmetry": 0.0, "Vzz_axis": "along c", "isotope": "17O", "quadrupole_coupling_size_MHz": 0.112, "highest_NQR_line_MHz": 0.033}}}, "ground_state": {"method": "r²SCAN+rVV10", "program": "dft", "energy_above_hull_meV_per_atom": 0, "magnetic_order": "none"}, "notes_on_the_results": {"notes": ["By Löwdin's projections, O's p orbital along the axis of Vzz holds 1.67 electrons, and the two across it 1.65 each on average. These counts move charge from anions to cations, so they compare only between sites with like neighbours, and to about 0.03 electron. So small an imbalance says little about the gradient."]}, "run_times": {"this_property": ["r²SCAN+rVV10 single point with electric field gradients (4 atoms, 490 k-points): 9 s on 4 vCPUs (AMD EPYC).", "r²SCAN+rVV10 single point (4 atoms, 490 k-points): 8 s on 4 vCPUs (AMD EPYC).", "Together these used 68 vCPU-seconds."]}}